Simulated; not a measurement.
{"material": "amorphous SiO₂/largely crystalline HfO₂ with an oxide layer of 75% P and 25% Nb", "family": "dipole layers between amorphous silica and largely crystalline hafnia", "design": {"dopant": "Nb", "codopant": "P", "share": 75}, "added_cations_1e14_per_cm2": {"Nb": 1.81, "P": 5.44}, "method": "Learned potentials made this structure. NEP89 quenched the two films, and PET-MAD relaxed them, and then, with every mass set to 25 u, melted the middle of the stack at 5000 K, held it at 3200 K for 4.5 ps, cooled it to 1400 K in 9 ps and then to 100 K, and relaxed it. r²SCAN at 500 eV (PAW, Γ point, dipole correction) then relaxed it for up to 12 steps, towards 0.12 eV/Å. Atoms tagged 0 stayed where the potentials put them, and those tagged 2 moved as one body. The undoped stacks' and crystalline oxides' values were calculated beforehand in the DFT code, with the same PAW files. A threshold shift is the vacuum step of a blank, which is the same stack with a layer of HfO₂, less this stack's. Each film's order is measured by the strongest Bragg peak of its outermost 12 cations, which is 1 in a perfect crystal. With only that many atoms, even a glass has a sizeable peak by chance. They are mostly atoms that are held during the melt, so either film can be less ordered nearer the layer. A cell counts only if a chain of bonds to oxygen joins the silica to the hafnia. By our own rule, a bond is within 1.25 times the sum of two covalent radii, or 3.1 Å for Ag, Cd, Hg, Tl, Pb, Bi and Po. This test wasn't applied to the blank's cells, or to those of the check against measurements. In trials with P alone, no chain of bonds joined the silica to the hafnia in 3 of 16 cells. The shift of such a cell is that of two separate faces with the oxide between them, and not of a bonded gate stack.", "check_against_measurements": "This method missed its check: for six elements, differences between mean shifts were 0.32 V off, where 0.25 was allowed and predicting no change gives 0.44. That supports a large change's direction, and not its size. The other quantities are unchecked. No measured shift was compared for Nb. No measured shift was compared for P.", "limits": "There is no silicon channel, gate metal or fixed charge, and the layer was put at the interface by hand. The potentials have no explicit long-range electrostatics. PET-MAD's energies favour large dipoles more than r²SCAN's do, so it probably exaggerates differences between layers. The slab's free faces can set its gap. The melt's height is fixed by an assumed volume for each oxide, which the added thickness mostly repeats.", "zero_of_the_shifts": "The blank only adds HfO₂ to HfO₂, which should shift nothing, yet its vacuum step lies 0.26 ± 0.05 V from that of the stack with no layer, for an unknown cause. So the zero of these shifts is unsure by about that much, and those from the blank were mostly more negative than the measured ones.", "threshold_shift_of_all_cells_V": {"mean": -0.595, "standard_error": 0.086, "cells": 114, "mean_from_the_stack_with_no_layer": -0.318}, "r2SCAN": {"vacuum_step_hafnia_less_silica_eV": -0.897, "slab_gap_eV": 3.789, "highest_filled_state_shares": {"Si": 0.0, "O": 0.94, "Hf": 0.04, "P": 0.0, "Nb": 0.02}, "lowest_empty_state_shares": {"Si": 0.0, "O": 0.32, "Hf": 0.03, "P": 0.01, "Nb": 0.63}, "threshold_shift_V": -1.035, "largest_force_left_eV_per_angstrom": 0.061, "dopants": {"Nb": {"effective_coordination_number": 5.02, "oxygen_bond_angstrom": 1.935, "share_of_its_oxygens_on_Si": 0.1, "share_of_its_oxygens_on_Hf": 0.5}, "P": {"effective_coordination_number": 3.91, "oxygen_bond_angstrom": 1.534, "share_of_its_oxygens_on_Si": 0.14, "share_of_its_oxygens_on_Hf": 0.59}}, "strongest_Bragg_peak_of_the_outermost": {"Hf": 1.0, "Si": 0.67}, "fewest_bonds_to_cut_to_part_the_films": 4, "Si_O_Si_bridges": 46, "oxygens_on_one_Si": 4, "O_O_bonds": 0}, "structure_from_the_learned_potentials": {"cell_angstrom": [10.5, 10.5, 30.0], "elements": "Si O O O O Si Si O O O Si O Si O O Si Si O Si Si O O O O O O O Si O O Si O O O O O O O Si O Si Si O O Si O Si O O O O Si O O O O Si O O O Si O O Si O O Si O O Si Si Si O Hf Hf O O O O O O O O Hf O Hf O O O O O Hf O Hf O Hf O O O O O Hf Hf O O Hf Hf O O O O O Hf Hf O O O O Hf Hf O O O O Hf Hf O O O O Hf Hf O O Hf Hf O Hf Hf O O O Hf O P O O O O P O O O O O O O O P O P O O O P O P O Nb O Nb O", "tags": "0000010110110111001010101011001011000011011001010110110111100001101001002212221211111122212121211221211122121112221111221221121112222221122122111111111111111111111111111111", "positions_angstrom": [[2.89, 8.423, 5.678], [7.888, 6.806, 6.027], [8.286, 2.009, 7.005], [9.665, 8.575, 5.53], [4.387, 8.602, 5.103], [9.589, 1.603, 12.441], [6.776, 9.222, 8.56], [4.17, 3.318, 9.722], [0.275, 4.978, 12.669], [8.072, 8.752, 7.696], [0.244, 9.546, 12.027], [0.124, 5.634, 10.202], [1.938, 3.24, 6.746], [7.389, 10.464, 9.481], [1.896, 5.866, 20.52], [9.086, 5.798, 9.785], [1.843, 8.073, 8.22], [3.144, 2.26, 6.266], [8.324, 7.61, 11.846], [1.388, 6.0, 6.22], [6.332, 2.158, 10.409], [4.971, 0.527, 5.513], [1.705, 8.905, 12.246], [1.742, 9.541, 5.321], [8.296, 6.162, 12.618], [8.966, 5.626, 8.215], [8.546, 7.246, 10.273], [0.158, 4.076, 13.996], [0.643, 9.047, 7.678], [0.4, 2.81, 6.441], [0.46, 1.126, 9.967], [2.182, 4.626, 5.983], [4.18, 8.201, 11.595], [9.891, 2.698, 13.605], [7.006, 9.18, 5.268], [5.868, 2.868, 5.958], [1.496, 6.551, 7.752], [10.315, 5.756, 5.923], [2.614, 7.938, 11.311], [5.998, 8.318, 9.672], [8.16, 8.385, 6.102], [6.947, 0.748, 10.861], [8.093, 1.041, 11.999], [10.125, 0.452, 6.051], [8.85, 5.644, 6.591], [2.049, 1.522, 9.963], [0.329, 9.528, 6.141], [2.217, 8.216, 9.761], [4.987, 1.571, 8.017], [10.221, 2.125, 11.03], [2.245, 6.409, 11.635], [9.874, 1.693, 7.022], [0.195, 10.113, 10.495], [5.708, 10.356, 11.436], [2.157, 7.042, 5.243], [6.878, 8.235, 12.128], [5.64, 8.745, 11.206], [1.998, 3.933, 10.956], [9.582, 8.458, 12.334], [5.635, 9.435, 7.433], [4.702, 1.822, 6.424], [6.578, 3.609, 8.319], [3.113, 8.473, 7.295], [1.174, 5.24, 11.369], [10.437, 0.313, 12.978], [1.97, 3.516, 8.33], [2.581, 3.058, 9.748], [10.328, 1.296, 8.507], [8.047, 4.34, 6.127], [5.515, 2.669, 9.121], [7.188, 3.207, 6.849], [5.518, 9.542, 5.82], [3.421, 2.067, 23.069], [10.421, 0.596, 24.462], [10.135, 9.973, 20.694], [6.917, 2.066, 23.074], [5.166, 4.554, 24.839], [5.172, 6.995, 24.89], [5.196, 5.721, 20.365], [5.173, 9.803, 24.835], [10.496, 3.439, 19.122], [2.155, 10.03, 15.865], [8.668, 8.731, 21.369], [3.418, 9.383, 20.488], [3.559, 3.781, 16.168], [0.11, 4.663, 20.74], [10.418, 4.594, 22.882], [10.415, 7.318, 23.077], [10.426, 9.846, 22.878], [8.13, 0.494, 20.152], [1.674, 9.801, 24.833], [5.966, 4.125, 14.185], [3.418, 4.595, 22.884], [3.518, 4.659, 20.677], [10.419, 2.069, 23.076], [6.634, 4.473, 20.737], [4.303, 7.045, 16.311], [3.419, 7.316, 23.079], [8.667, 4.554, 24.838], [5.763, 5.423, 17.462], [6.923, 7.314, 23.071], [2.878, 8.353, 16.83], [0.937, 7.334, 19.329], [9.197, 7.127, 16.883], [1.673, 1.742, 24.886], [3.422, 0.596, 24.46], [1.696, 2.114, 19.381], [8.665, 6.998, 24.897], [0.405, 1.306, 15.935], [5.133, 8.617, 21.314], [8.662, 3.626, 21.112], [3.425, 9.84, 22.879], [6.919, 5.848, 24.466], [8.667, 3.184, 23.364], [3.51, 3.515, 19.017], [3.009, 8.198, 18.931], [2.722, 1.688, 14.936], [6.179, 3.228, 15.838], [6.918, 0.598, 24.465], [8.669, 8.434, 23.362], [1.003, 8.102, 17.456], [1.667, 4.55, 24.838], [8.673, 9.807, 24.83], [5.173, 3.318, 21.293], [6.894, 9.429, 20.687], [1.668, 8.432, 23.362], [9.866, 6.276, 20.05], [2.704, 0.643, 20.148], [0.306, 0.614, 18.322], [5.167, 1.747, 24.892], [5.168, 3.186, 23.364], [5.172, 8.432, 23.363], [1.663, 6.993, 24.892], [6.92, 9.844, 22.881], [10.414, 5.846, 24.468], [5.232, 3.441, 17.621], [5.286, 1.456, 17.707], [1.67, 3.184, 23.362], [3.416, 5.846, 24.469], [1.414, 8.74, 20.99], [8.667, 1.747, 24.891], [6.92, 4.592, 22.883], [8.808, 2.285, 19.462], [2.422, 1.623, 17.404], [5.491, 10.464, 17.899], [1.812, 3.339, 21.156], [6.725, 7.632, 16.65], [6.939, 3.374, 19.055], [7.657, 3.799, 13.016], [1.961, 0.984, 16.134], [8.127, 4.702, 10.624], [7.266, 8.08, 19.254], [5.272, 10.175, 19.427], [4.468, 9.696, 17.1], [10.482, 1.416, 20.568], [8.871, 1.845, 17.399], [5.988, 5.222, 12.057], [6.028, 5.903, 14.993], [7.464, 4.957, 12.023], [10.139, 4.914, 15.249], [3.078, 3.244, 14.856], [6.931, 10.101, 17.557], [1.096, 5.668, 17.901], [9.31, 9.957, 16.633], [9.902, 0.765, 17.101], [1.817, 7.071, 15.412], [5.73, 6.526, 16.398], [4.113, 3.385, 13.745], [8.253, 8.51, 17.745], [9.78, 8.785, 19.072], [0.424, 6.375, 16.379], [1.758, 3.828, 14.368]]}, "structure_after_r2SCAN": {"cell_angstrom": [10.5, 10.5, 30.0], "elements": "Si O O O O Si Si O O O Si O Si O O Si Si O Si Si O O O O O O O Si O O Si O O O O O O O Si O Si Si O O Si O Si O O O O Si O O O O Si O O O Si O O Si O O Si O O Si Si Si O Hf Hf O O O O O O O O Hf O Hf O O O O O Hf O Hf O Hf O O O O O Hf Hf O O Hf Hf O O O O O Hf Hf O O O O Hf Hf O O O O Hf Hf O O O O Hf Hf O O Hf Hf O Hf Hf O O O Hf O P O O O O P O O O O O O O O P O P O O O P O P O Nb O Nb O", "tags": "0000010110110111001010101011001011000011011001010110110111100001101001002212221211111122212121211221211122121112221111221221121112222221122122111111111111111111111111111111", "positions_angstrom": [[2.89, 8.423, 5.678], [7.888, 6.806, 6.027], [8.286, 2.009, 7.005], [9.665, 8.575, 5.53], [4.387, 8.602, 5.103], [9.553, 1.469, 12.393], [6.776, 9.222, 8.56], [4.159, 3.305, 9.715], [0.208, 4.881, 12.612], [8.072, 8.752, 7.696], [0.239, 9.431, 11.984], [0.127, 5.601, 10.171], [1.938, 3.24, 6.746], [7.373, 10.468, 9.458], [1.551, 5.398, 20.436], [9.073, 5.73, 9.795], [1.843, 8.073, 8.22], [3.144, 2.26, 6.266], [8.287, 7.514, 11.856], [1.388, 6.0, 6.22], [6.304, 2.134, 10.414], [4.971, 0.527, 5.513], [1.711, 8.831, 12.235], [1.742, 9.541, 5.321], [8.191, 6.073, 12.633], [8.966, 5.626, 8.215], [8.488, 7.156, 10.283], [0.063, 3.933, 13.902], [0.643, 9.047, 7.678], [0.4, 2.81, 6.441], [0.474, 1.051, 9.948], [2.182, 4.626, 5.983], [4.185, 8.12, 11.584], [9.814, 2.555, 13.542], [7.006, 9.18, 5.268], [5.868, 2.868, 5.958], [1.496, 6.551, 7.752], [10.315, 5.756, 5.923], [2.618, 7.862, 11.304], [6.008, 8.299, 9.66], [8.16, 8.385, 6.102], [6.904, 0.71, 10.842], [8.05, 0.95, 11.974], [10.125, 0.452, 6.051], [8.85, 5.644, 6.591], [2.059, 1.47, 9.927], [0.329, 9.528, 6.141], [2.231, 8.175, 9.757], [4.987, 1.571, 8.017], [10.212, 2.017, 11.01], [2.225, 6.34, 11.627], [9.874, 1.693, 7.022], [0.215, 10.025, 10.454], [5.667, 10.314, 11.402], [2.157, 7.042, 5.243], [6.872, 8.213, 12.127], [5.632, 8.698, 11.197], [1.972, 3.865, 10.952], [9.599, 8.317, 12.29], [5.635, 9.435, 7.433], [4.702, 1.822, 6.424], [6.578, 3.609, 8.319], [3.113, 8.473, 7.295], [1.149, 5.177, 11.351], [10.393, 0.184, 12.931], [1.97, 3.516, 8.33], [2.574, 3.017, 9.738], [10.328, 1.296, 8.507], [8.047, 4.34, 6.127], [5.511, 2.67, 9.121], [7.188, 3.207, 6.849], [5.518, 9.542, 5.82], [3.031, 1.55, 22.975], [10.03, 0.08, 24.368], [9.751, 9.484, 20.648], [6.526, 1.549, 22.98], [4.776, 4.037, 24.745], [4.782, 6.478, 24.796], [4.841, 5.221, 20.298], [4.782, 9.286, 24.741], [10.158, 2.986, 19.035], [1.924, 9.685, 15.713], [8.278, 8.218, 21.274], [3.063, 8.939, 20.409], [3.366, 3.381, 16.091], [-0.234, 4.203, 20.645], [10.028, 4.077, 22.788], [10.025, 6.801, 22.983], [10.036, 9.329, 22.784], [7.774, 0.026, 20.113], [1.283, 9.284, 24.739], [5.818, 3.766, 14.117], [3.028, 4.078, 22.789], [3.161, 4.165, 20.586], [10.028, 1.552, 22.982], [6.266, 3.968, 20.669], [3.997, 6.606, 16.361], [3.029, 6.799, 22.985], [8.276, 4.037, 24.744], [5.544, 4.999, 17.4], [6.533, 6.797, 22.977], [2.589, 7.982, 16.737], [0.62, 6.89, 19.238], [8.892, 6.71, 16.813], [1.283, 1.225, 24.791], [3.031, 0.079, 24.366], [1.376, 1.652, 19.24], [8.275, 6.482, 24.803], [0.101, 0.898, 15.799], [4.766, 8.144, 21.213], [8.304, 3.136, 21.026], [3.035, 9.324, 22.784], [6.529, 5.331, 24.372], [8.277, 2.667, 23.27], [3.202, 3.068, 18.909], [2.684, 7.781, 18.844], [2.377, 1.4, 14.776], [5.983, 2.865, 15.749], [6.528, 0.082, 24.371], [8.278, 7.917, 23.268], [0.695, 7.759, 17.373], [1.276, 4.034, 24.744], [8.283, 9.29, 24.736], [4.8, 2.811, 21.199], [6.528, 8.951, 20.588], [1.278, 7.915, 23.268], [9.551, 5.821, 19.926], [2.385, 0.205, 20.033], [0.12, 0.135, 18.144], [4.776, 1.23, 24.798], [4.778, 2.669, 23.27], [4.782, 7.915, 23.269], [1.272, 6.476, 24.797], [6.529, 9.327, 22.787], [10.024, 5.33, 24.373], [4.968, 3.016, 17.548], [4.977, 1.032, 17.581], [1.28, 2.667, 23.268], [3.026, 5.329, 24.375], [1.06, 8.273, 20.91], [8.277, 1.23, 24.797], [6.53, 4.075, 22.789], [8.469, 1.812, 19.388], [2.141, 1.277, 17.243], [5.194, 10.046, 17.806], [1.449, 2.851, 21.046], [6.432, 7.232, 16.537], [6.593, 2.898, 18.971], [7.579, 3.69, 12.994], [1.669, 0.631, 15.98], [8.165, 4.607, 10.644], [6.922, 7.638, 19.132], [4.934, 9.749, 19.324], [4.205, 9.268, 16.976], [10.127, 0.913, 20.405], [8.613, 1.364, 17.343], [5.928, 5.091, 11.91], [5.67, 5.519, 14.925], [7.396, 4.854, 12.006], [9.915, 4.682, 15.133], [2.888, 2.916, 14.755], [6.651, 9.704, 17.501], [0.848, 5.297, 17.781], [9.033, 9.514, 16.509], [9.648, 0.307, 16.988], [1.573, 6.766, 15.307], [5.432, 6.115, 16.36], [3.959, 3.001, 13.671], [7.952, 8.09, 17.662], [9.45, 8.367, 18.988], [0.171, 6.087, 16.299], [1.65, 3.674, 14.29]]}, "notes_on_the_results": {"note": "This is one small cell. Its step scatters from cell to cell by 0.6 to 1.2 V, depending on the layer, so only the mean of many is a prediction. A state's shares are as the DFT code divides it among the atoms, and another division would give other shares. In 30 of the 114 cells in the mean, cutting 3 bonds or fewer would part the two films. The other 84 have a mean shift of −0.62 ± 0.10 V."}, "run_times": ["melt and quench of 2 cells with the learned potential PET-MAD, 64 runs (172 atoms): 2,128 to 6,033 s each on 4 vCPUs (AMD EPYC, Intel Xeon).", "r²SCAN relaxation, 127 runs (172 atoms): 105 to 955 s each on 16 vCPUs (AMD EPYC, Intel Xeon).", "HSE06 single point, 3 runs (172 atoms): 422 to 523 s each on 16 vCPUs (AMD EPYC, Intel Xeon)."]}